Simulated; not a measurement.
{"material": "amorphous Si₆₁Ti₃₀Nb₉ oxide", "nominal_atomic_percent": {"Nb": 2.96, "O": 67.16, "Si": 20.03, "Ti": 9.85}, "how_its_cells_were_made": "The learned potential PET-MAD-S 1.6 cooled 6 melts of about 98 atoms (starting temperature 3800 to 4400 K) at 83 to 97 K/ps, with its pressure corrected to DFT's, to 45% of their starting temperature, and then to 300 K in a few ps. VASP, in r²SCAN+rVV10 without spin, then relaxed each glass's atoms and volume at 0 K. Springs kept the hot anions from pairing. So fast a quench leaves more disorder than a real glass has, and the composition may really crystallise or unmix.", "cell": "Number 3 of 6. One cell's values scatter about the glass's.", "atoms_in_the_cell": {"Nb": 2, "O": 65, "Si": 20, "Ti": 10}, "structure": {"method": "A learned potential's quench, last relaxed in r²SCAN+rVV10 by our DFT code.", "cubic_cell_side_angstrom": 11.054, "positions_angstrom": {"Nb": [[6.44, 7.47, 6.93], [5.73, 5.36, 9.78]], "O": [[8.85, 3.61, 4.5], [8.31, 7.26, 1.56], [5.65, 7.02, 10.41], [2.06, 2.83, 7.8], [7.23, 9.6, 6.98], [9.57, 3.15, 7.04], [3.49, 4.29, 5.73], [9.56, 3.84, 11.0], [5.07, 9.06, 7.46], [3.91, 0.72, 3.06], [7.94, 7.24, 5.79], [10.66, 1.8, 5.05], [7.11, 4.02, 10.05], [4.22, 4.93, 3.23], [7.7, 7.51, 8.54], [11.04, 1.23, 8.05], [4.76, 2.79, 7.49], [4.4, 8.86, 0.62], [7.08, 9.8, 9.52], [6.53, 3.77, 2.92], [10.9, 10.75, 3.24], [5.75, 0.57, 0.97], [10.8, 2.17, 2.49], [0.9, 4.58, 10.22], [0.82, 10.84, 0.72], [9.45, 9.55, 8.27], [2.37, 0.27, 7.07], [10.65, 8.64, 1.61], [0.07, 4.46, 5.39], [6.65, 2.5, 5.71], [5.34, 5.21, 0.93], [5.91, 7.5, 2.59], [4.83, 10.5, 9.41], [9.28, 10.89, 1.24], [1.25, 7.14, 9.4], [6.21, 0.71, 7.73], [2.96, 6.31, 0.39], [7.02, 9.63, 1.36], [2.57, 5.8, 7.85], [5.87, 5.9, 7.87], [5.47, 9.77, 3.9], [5.25, 7.25, 5.47], [9.49, 9.42, 5.62], [2.35, 8.53, 7.54], [1.69, 2.34, 0.66], [2.17, 3.43, 3.6], [6.38, 1.07, 3.4], [4.45, 2.83, 1.56], [8.06, 8.78, 3.62], [8.66, 1.18, 3.4], [7.83, 2.02, 0.7], [4.78, 0.7, 5.59], [3.37, 0.45, 0.58], [8.82, 0.65, 6.93], [10.12, 7.17, 4.28], [0.43, 6.96, 6.73], [9.16, 8.63, 10.59], [3.27, 9.21, 5.1], [8.75, 2.02, 9.26], [1.94, 0.79, 9.57], [3.45, 7.6, 2.73], [10.27, 6.39, 0.1], [2.05, 6.02, 4.37], [0.32, 4.74, 1.7], [3.99, 4.63, 9.46]], "Si": [[10.06, 3.27, 5.51], [2.98, 4.68, 4.25], [1.88, 0.83, 0.1], [8.8, 10.1, 6.9], [5.11, 0.27, 4.05], [10.75, 4.88, 0.21], [10.28, 1.15, 3.61], [6.03, 10.23, 8.24], [8.29, 2.98, 10.51], [9.64, 7.7, 0.74], [1.6, 1.28, 8.08], [10.71, 10.26, 1.68], [5.17, 4.17, 2.15], [4.37, 1.22, 1.58], [5.6, 1.71, 6.64], [8.38, 8.78, 9.23], [7.28, 8.29, 2.28], [8.93, 8.12, 4.81], [1.6, 7.14, 7.83], [9.54, 1.77, 7.88]], "Ti": [[3.4, 3.99, 7.51], [4.51, 8.21, 4.05], [7.38, 2.65, 4.06], [1.13, 3.21, 2.14], [0.39, 6.2, 5.09], [5.52, 10.0, 11.0], [4.39, 7.1, 1.25], [3.32, 9.77, 6.76], [2.29, 5.7, 9.92], [7.69, 0.54, 1.75]]}}, "density": {"method": "The volume that VASP's r²SCAN+rVV10 gave after the learned potential's quench.", "known_error": "It was 4% from the measured density (root mean square) in 45 oxide glasses and dense films.", "g_per_cm3": 2.79}, "thermal_conductivity": {"method": "Calculated by the harmonic theory of Allen and Feldman, in r²SCAN+rVV10 without spin, by our plane-wave PAW DFT code. That relaxed the cell's atoms again at its volume, to 0.003 eV/Å, and found its force constants by perturbation theory, at 500 eV and Γ. They were interpolated to 4×4×4 wavevectors, with the long-ranged forces of the Born charges. A mode's diffusivity sums its couplings to the others by the heat flux, and we gave that sum's delta function a Gaussian's standard deviation of 1.4 meV, which is four spacings of the lower half of the modes. The modes have Bose–Einstein statistics, and the structure is frozen at every temperature. Anharmonicity, the long free paths of sound waves, any electrons' heat and a film's interfaces are left out.", "known_error": "It usually reads low, and it failed its check on films. For about 55 bulk oxide glasses at room temperature, it gave a median 0.8 of the measured value, and 0.65 to 1.1 for eight in ten. About a quarter of those were measured as diffusivities, which we multiplied by our own heat capacities. For 19 oxide and nitride films the median was 0.8 too, but that range was 0.5 to 1.6, and it predicted the changes between one laboratory's films no better than assuming none. In–Zn and In–Ga–Zn oxides read 0.45 to 0.75, and no oxide of Hf or Zr could be checked. Other temperatures are nearly unchecked, and the cold values can be much lower still, as Si₃N₄'s was at 100 K.", "at_300_k_w_per_m_k": 0.86, "along_x_y_and_z_at_300_k_w_per_m_k": [0.766, 0.845, 0.969], "by_temperature_w_per_m_k": {"100 K": 0.443, "150 K": 0.606, "200 K": 0.718, "250 K": 0.799, "300 K": 0.86, "400 K": 0.944, "500 K": 0.996, "600 K": 1.03}}, "dielectric_response": {"method": "Perturbation theory in r²SCAN+rVV10 by our DFT code, on a shifted 2×2×2 mesh, with the ions' part from the harmonic modes at Γ. One soft mode can dominate that part in a cell.", "known_error": "These weren't themselves checked against measurements. In 356 oxide cells both constants were a median 2% above those of a method in VASP, whose static constant erred by about 25% against measured oxides. That one was 1.6 to 1.8 times too high for five of nine films with much La or Zr, and only 0.4 to 0.6 of the four highest measured constants, those of Nb₂O₅, SrTa₂O₆, LaLuO₃ and a bismuth borate.", "electronic_dielectric_constant": 3.0, "static_dielectric_constant": 8.11, "mean_born_charges_e": {"Nb": 5.28, "O": -1.93, "Si": 3.6, "Ti": 4.25}}, "run_times": ["r²SCAN+rVV10 relaxation, perturbation theory with a field and Allen–Feldman sums in our DFT code (97 atoms): 401 s on 16 vCPUs (AMD EPYC)."]}